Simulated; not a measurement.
{"formula": "Mg2P2Se6", "space_group": "R-3", "property": "large polarons", "method": {"name": "r²SCAN+rVV10, by Fröhlich's model and Feynman's solution of it, from the band masses, the Born charges and the vibrations at Γ, with the response to a field in r²SCAN", "program": "dft", "known_error": "In our tests on six simple semiconductors and halides, the electrons' coupling lay within 20% of the value that follows from measurements in five (listed by Devreese, arXiv:cond-mat/0004497) and was half of it in CuCl (whose measured phonon we took from memory), and holes, edges of d or f bands and compounds of Pb, Bi or Po weren't tested."}, "notes": ["Spin–orbit coupling is left out. Where the edge is made of the p, d or f levels of Se, it can change a mass severalfold, and the other values change with the mass.", "Masses are in electron masses, at the polar phonons' energy from each band edge, and α is the Fröhlich coupling. The model leaves out short-range forces, which can trap a carrier whatever its α.", "Here k is in the reciprocal vectors of the cell that is given.", "The remaining notes are on the crystal's structure and ground state.", "The gap in r²SCAN+rVV10 is typically 20 to 30% too narrow, by our tests."], "values": {"electron_frohlich_coupling": 0.797, "electron_polaron_binding_meV": 28, "electron_polaron_mass_m_e": 0.78, "hole_frohlich_coupling": 0.954, "hole_polaron_binding_meV": 33, "hole_polaron_mass_m_e": 1.2, "mean_longitudinal_polar_phonon_meV": 35}, "structure": {"cell": {"a": 6.394, "c": 20.234}, "sites": [["Mg", "6c", 0, 0, 0.1677], ["P", "6c", 0, 0, 0.4451], ["Se", "18f", 0.0016, 0.3384, 0.2514]], "relaxed_in": "r²SCAN+rVV10", "starting_structure": "a measured one from the Crystallography Open Database"}, "ground_state": {"method": "r²SCAN+rVV10", "program": "dft", "energy_above_hull_meV_per_atom": 0, "magnetic_order": "none"}, "notes_on_the_results": {"notes": ["ε∞ is 6.05 and ε₀ is 8.66, and 1/ε∞ − 1/ε₀, as a mean over directions, is 0.0469. The longitudinal polar modes that screen most lie between 29 and 56 meV.", "Electrons, at a point near k = (0.34, 0.32, 0.36): the conductivity mass is 0.64, and α uses ⟨√m⟩² = 0.85. Summed over the polar modes, α is 0.80, and with a mean phonon of 35 meV the length √(ħ/2mω) is 11.4 Å. The polaron is bound by 27.9 meV, and its mass is 0.78. With the band's anisotropy, the coupling is taken to add to the polaron's mass as α = 1.15 would in a round band. By direction and band, the masses run from about 0.40 to 10 or more, so one mass stands for them only roughly.", "Holes, at a point near k = (0.67, −0.34, 0.15): the conductivity mass is 0.92, and α uses ⟨√m⟩² = 1.2. Summed over the polar modes, α is 0.95, and with a mean phonon of 35 meV the length √(ħ/2mω) is 9.5 Å. The polaron is bound by 33.5 meV, and its mass is 1.2. With the band's anisotropy, the coupling is taken to add to the polaron's mass as α = 1.39 would in a round band. By direction and band, the masses run from about 0.54 to 11 or more, so one mass stands for them only roughly."]}, "run_times": {"this_property": ["r²SCAN+rVV10 finite-difference Γ-point phonons with their ground state (10 atoms, 81 k-points): 3.2 min on 16 vCPUs (Intel Xeon).", "r²SCAN DFPT permittivity and Born charges with their ground state (10 atoms, 81 k-points, 200-point k-mesh for the field's response in a reduced basis): 2.5 min on 16 vCPUs (AMD EPYC).", "r²SCAN+rVV10 single point with band energies, 2 runs (10 atoms, 50 k-points, bands at 393 k-points): 13 to 22 s each on 16 vCPUs (AMD EPYC).", "r²SCAN+rVV10 single point with band energies, 2 runs (10 atoms, 50 k-points, bands at 1 k-point): 23 s each on 4 vCPUs (Intel Xeon).", "Together these used 1.7 vCPU-hours."]}}